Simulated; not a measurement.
{"formula": "Mn3Fe2Ge3O12", "space_group": "Ia-3d", "property": "a calculation that gave no result", "of": {"calculation": "magnetocrystalline anisotropy", "settings": {"functional": "r2SCAN", "self-consistent": false}}, "method": {"name": "magnetocrystalline anisotropy, for the crystal as relaxed in r²SCAN+U (U = 1.7 eV on Mn and 2.5 eV on Fe)", "program": "dft"}, "notes": ["The remaining notes are on the crystal's structure and ground state.", "In our tests on oxides, the gap in r²SCAN with a U missed measured ones by 0.5 eV on average, and was about as often too wide as too narrow.", "r²SCAN+U can choose the wrong magnetic order, or give one to a crystal that really has none."], "structure": {"cell": {"a": 12.104}, "sites": [["Mn", "24c", 0.125, 0, 0.25], ["Fe", "16a", 0, 0, 0], ["Ge", "24d", 0.375, 0, 0.25], ["O", "96h", 0.0304, 0.0544, 0.6539]], "relaxed_in": "r²SCAN+U (U = 1.7 eV on Mn and 2.5 eV on Fe)", "starting_structure": "a measured one from the Crystallography Open Database"}, "ground_state": {"method": "r²SCAN+U", "program": "dft", "energy_above_hull_meV_per_atom": 16, "magnetic_order": "ferrimagnetic"}, "notes_on_the_results": {"notes": ["The anisotropy is not settled, since the spins' response to spin–orbit coupling comes out unstable. An unstable response may be the method's fault, or the calculated collinear order may be no minimum."]}, "run_times": {"this_calculation": ["r²SCAN single point with force-theorem magnetic anisotropy, stopped by an error, 3 runs (80 atoms, 3×3×3 k-mesh, spin-polarised): 4.0 to 7.9 min each on 16 vCPUs (AMD EPYC), summing to 16 min."]}}